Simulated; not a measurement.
{"formula": "TiSi", "space_group": "Pnma", "property": "surface energy and work function", "of": {"face": "(0 0 1)", "termination": "Ti, with Si at 0.08 Å beneath it as cut"}, "method": {"name": "r²SCAN on a slab", "program": "dft", "known_error": "In our r²SCAN tests, work functions were 0.2 eV too low on average and up to 0.7 (37 faces of 16 crystals), and five elements' mean surface energies within 21% of measurement; compounds' are untested."}, "notes": ["The surface stress is rough: in our test on one face of a metal, it went from 0.8 to 1.9 N/m with the mesh and the thickness.", "The cut breaks 25.4 Ti–Si (2.56 to 2.76 Å), 25.4 Ti–Ti (3.19 to 3.23 Å) and 8.5 Si–Si (2.39 Å) bonds per nm², for the two new faces together.", "The slab is bare and stoichiometric. A learned potential (PET-OMat) chose its cut and starting positions, from which r²SCAN relaxed it. A reconstruction may have been missed, and no other thickness was tried."], "structure": {"cell": {"a": 6.513, "b": 3.628, "c": 4.99}, "sites": [["Ti", "4c", 0.1759, 0.25, 0.1282], ["Si", "4c", 0.044, 0.25, 0.6449]], "relaxed_in": "r²SCAN", "starting_structure": "a calculated one from the Materials Project", "slab": {"atoms": 24, "thickness_A": 15.0, "surface_cell": {"a": 3.63, "b": 6.51, "gamma": 90.0}}}, "values": {"surface_energy_J_per_m2": 2.0, "work_function_eV": 3.95, "tensile_surface_stress_averaged_over_directions_N_per_m": 1.2, "outer_atoms_move_out_from_slab_middle_A": {"Ti": -0.16}}, "ground_state": {"method": "r²SCAN", "program": "dft", "energy_above_hull_meV_per_atom": 0, "magnetic_order": "none"}, "run_times": {"this_property": ["The learned potential PET-OMat, first guess at the structure, which DFT may not use (8 atoms): 11 s on 4 vCPUs (AMD EPYC).", "The learned potential PET-OMat, screening and relaxations of candidate slabs, 3 runs (at most 112 atoms): from 25 s (1 face) to 1.8 min (13 faces) on 16 vCPUs, summing to 2.6 min.", "r²SCAN relaxation in a fixed cell, 3 runs (cell with vacuum): from 41 s (24 atoms, 60 k-points, 4 steps) to 63 s (40 atoms, 32 k-points, 3 steps) on 16 vCPUs (AMD EPYC), summing to 2.8 min.", "r²SCAN single point, 6 runs: from 5 s (8 atoms, 1,650 k-points) to 40 s (40 atoms, 66 k-points, cell with vacuum) on 16 vCPUs, summing to 2.0 min.", "Together these used 2.0 vCPU-hours.", "These runs were for 3 cuts of its faces together."]}}